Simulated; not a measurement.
{"formula": "CoIrSb6", "space_group": "C2/m", "property": "Bader charges", "method": {"name": "r²SCAN, with Bader's analysis of the density", "program": "our DFT code", "known_error": "In our tests on over 100 crystals, our DFT code's and VASP's mean charges of an element differed by 0.01 e in the median, and by about 0.3 e at most, in perchlorates, where our DFT code's match a calculation with all the electrons."}, "notes": ["Sites are numbered by element in the order of the structure's list, and are given only where an element's atoms differ by 0.05 e or more.", "A Bader charge is not an oxidation state: in a salt it's usually smaller, and in an alloy it also counts how the atoms share the space.", "Our own script averages the atoms' charges, and gives any maximum of the density on a bond between two like atoms of a non-metal or metalloid to those atoms.", "The values leave out spin–orbit coupling.", "The remaining notes are on the crystal's structure and ground state.", "r²SCAN puts the magnetic metals Cr, Fe and Co too low in energy beside many of their compounds, so one that has been made can seem unstable, most of all where that element is among its competing phases.", "The ground state's two gaps alone don't show whether spin–orbit coupling has inverted the bands."], "caution": "The crystal's structure or ground state is in some doubt; see the notes after the results.", "values": {"mean_charges_e": {"Co": -0.21, "Ir": -0.88, "Sb": 0.18}, "charges_of_unlike_sites_e": {"Sb1": 0.3, "Sb2": 0.06, "Sb3": 0.18, "Sb4": 0.18}, "mean_basin_volumes_Å3": {"Co": 13.9, "Ir": 22.6, "Sb": 26.2}}, "structure": {"cell": {"a": 12.962, "b": 9.204, "c": 9.195, "beta": 134.78}, "sites": [["Co", "4e", 0.25, 0.25, 0], ["Ir", "4f", 0.25, 0.25, 0.5], ["Sb", "4i", 0.1526, 0, 0.3112], ["Sb", "4i", 0.1586, 0, 0.9919], ["Sb", "8j", 0.0064, 0.337, 0.6623], ["Sb", "8j", 0.163, 0.3442, 0.1572]], "relaxed_in": "r²SCAN", "starting_structure": "a calculated one from the Alexandria database"}, "ground_state": {"method": "r²SCAN", "program": "our DFT code", "energy_above_hull_meV_per_atom": 7, "magnetic_order": "none"}, "notes_on_the_results": {"notes": ["The remaining notes are on the crystal's structure and ground state.", "In r²SCAN, a gap as narrow as this crystal's is often half the real one, or less."]}, "run_times": {"this_property": ["Our DFT code, r²SCAN single point with Bader charges (16 atoms, 105 k-points): 25 s on 16 vCPUs (AMD EPYC)."]}}